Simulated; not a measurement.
{"step": "WOCl3* → WOCl2* + Cl*", "face": "W(110)", "about": "Part of a network of reactions for the thermal atomic layer deposition of W on itself. The slab was cut from the crystal at rev-vdW-DF2's lattice (a = 3.172 Å), and is 6.7 Å thick, with its lowest 50% of atoms held. In rev-vdW-DF2's tests of this slab with Cl, CO and an adatom, a finer k-mesh than the energies' moved an energy of adsorption by up to 0.04 eV (2.1%), a wider cell (where the site was the same) by 0.010 eV (0.5%), and more held layers by 0.02 eV (0.8%), where the percentages are of those energies' mean size.", "method": "Plane-wave PAW DFT in our DFT code. rev-vdW-DF2 made the structures and vibrations, from starts that learned potentials proposed, and r²SCAN+rVV10, optB88-vdW and RPBE are single points on those structures. optB88-vdW is close kin to rev-vdW-DF2, so their agreement shows little, and RPBE has no dispersion, so it binds large fragments too weakly. A star marks what is adsorbed. Each fragment is alone in its cell on a clean face, where a film that grows is crowded and rough. Energies are electronic, with no zero-point energy unless they say so. The slab is W64, with its lowest 32 atoms held, in a cell of 1.14 nm² by 22.5 Å, with a dipole correction. Its k-mesh is 3×3 for structures and 3×3 for energies, which are extrapolated from a Gaussian smearing of 0.2 eV. Each energy had a search for lower electronic states. rev-vdW-DF2's also tested for a magnet, and the other methods have spin only where it found one. Wavenumbers are with the slab held still, so by the reduced mass the stretch of a bond to one of its atoms is too low, by up to about half where that atom is much the lighter. Reactants and products are each at their lowest found, and apart, from runs that aren't among those timed here. Atoms count as bonded within 1.22 times the sum of their covalent radii plus 0.1 Å, and hollows of different stacking aren't told apart.", "search": "The learned potential PET-MAD began 18 scans and 40 guesses with the bonds half made, and refined the lowest, which it also tried at 24 other places. Another learned potential climbed from 32 copies of the lowest tops. DFT tried 3 of the lowest paths, and a lower one may exist. Moves between sites and conformers are taken to be faster than the step. One calculator jumped between all these structures, which is the likely cause of any warning on its trajectory's energy.", "known_errors": ["Against 15 barriers of small molecules on Ru, Rh, Ir and NiAl, derived from measurements (three are those of functionals that match molecular beams, one of them RPBE), the mean absolute error was 0.41 eV (46% of the mean size) in rev-vdW-DF2, 0.50 (55%) in r²SCAN+rVV10, 0.35 (39%) in optB88-vdW and 0.16 (18%) in RPBE. On average rev-vdW-DF2 put the 7 from the gas 0.56 eV (77%) too low, the 5 splittings on the surface 0.29 eV (31%) too low and the 3 recombinations 0.28 eV (22%) too high. In rev-vdW-DF2, 29 differences between them of over 0.2 eV (0.87 on average) were 58% off, and 86% had the right sign. So rev-vdW-DF2 missed our pass mark (0.2 eV and 25%, with differences under 50% off and 85% right in sign). RPBE met it. Trends between faces are barely tested. No measured case had a halogen, a precursor or a large ligand, or was on Mo or a silicide.", "In all 26 whole reactions that were checked against tabulated enthalpies (of metal halides, carbonyls and RuO₄), all four methods put the way from the gaseous precursor to the film too far uphill, by a mean 1.6 to 1.9 eV a molecule (47% to 57% of the mean size). Their spread doesn't show this error, and how it's shared among the steps is unknown.", "A random 162 steps were searched again on PET-MAD alone, about three times as hard and from another seed. In rev-vdW-DF2 its top was over 0.1 eV lower (about 14% of a typical barrier) in 24, and that much higher in 11. Only 10 of the lower ones were converged saddles that lead to the products, and those were at most 0.5 eV lower.", "As a test of the program alone, VASP made r²SCAN+rVV10 single points on the same structures for 1099 steps of smaller fragments without spin. Its barriers differed from our DFT code's by a mean 0.004 eV (0.6% of their mean size), and by at most 0.03."], "outcome": "The top is a saddle that was converged on DFT's forces, with a negative curvature along its mode. DFT relaxations from its two sides gave the structures before and after it. Those could stop at 0.05 eV/Å, so either may be a shelf and no true minimum.", "top_above_the_reactants_eV": {"rev-vdW-DF2": 0.21, "r²SCAN+rVV10": 0.18, "optB88-vdW": 0.27, "RPBE": 0.49, "range": "0.31 eV, 108% of their mean size (0.09 eV without RPBE)"}, "reaction_energy_eV": {"rev-vdW-DF2": -0.37, "r²SCAN+rVV10": -0.51, "optB88-vdW": -0.3, "RPBE": -0.32, "range": "0.21 eV, 56% of their mean size (0.21 eV without RPBE)", "signs": "agree"}, "rates": {"about": "By transition-state theory, at kT/h over the highest in free energy of the top and the two sides, with no tunnelling, diffusion or count of equivalent paths. Where two fragments meet, a constant is per site, and is to be multiplied by both coverages. The adsorbate's atoms vibrate harmonically on a rigid slab, with imaginary modes and those under 50 cm⁻¹ raised to that, which understates the entropy of what is loosely bound.", "°C": [200, 300, 400], "forward": {"rev-vdW-DF2_zero_point_change_to_the_top_eV": -0.02, "rev-vdW-DF2_prefactor_over_the_top_at_300_°C_per_s": "3.2e+12", "log10_rate_constant_per_s": {"rev-vdW-DF2": [10.4, 10.8, 11.1], "r²SCAN+rVV10": [10.7, 11.1, 11.3], "optB88-vdW": [9.8, 10.3, 10.6], "RPBE": [7.4, 8.3, 9.0], "range": [3.3, 2.8, 2.3], "range_without_RPBE": [0.9, 0.8, 0.7]}}, "backward": {"rev-vdW-DF2_zero_point_change_to_the_top_eV": -0.01, "rev-vdW-DF2_prefactor_over_the_top_at_300_°C_per_s": "1.9e+12", "log10_rate_constant_per_s": {"rev-vdW-DF2": [6.2, 7.3, 8.0], "r²SCAN+rVV10": [5.0, 6.3, 7.2], "optB88-vdW": [6.3, 7.3, 8.1], "RPBE": [3.7, 5.2, 6.3], "range": [2.6, 2.1, 1.8], "range_without_RPBE": [1.3, 1.0, 0.9]}}}, "in_rev-vdW-DF2": {"apart": {"WOCl3*": "W to 4 W; Cl to 1 W (×2); O to 1 W", "WOCl2*": "W to 4 W; Cl to 1 W; O to 2 W", "Cl*": "Cl to 3 W"}, "along_the_path": {"before": {"eV_against_the_top_on_the_structures_mesh": 0.0, "parting_W1–Cl3_Å": 2.64, "bonded": "W to 4 W; Cl to 1 W (×2); Cl to 2 W; O to 1 W"}, "top": {"eV_against_the_top_on_the_structures_mesh": 0.0, "parting_W1–Cl3_Å": 2.77, "bonded": "W to 4 W; Cl to 1 W (×2); Cl to 2 W; O to 1 W"}, "after": {"eV_against_the_top_on_the_structures_mesh": -1.47, "parting_W1–Cl3_Å": 4.96, "bonded": "W to 4 W; Cl to 1 W; Cl to 3 W (×2); O to 1 W"}}, "at_the_top": {"bonds_to_the_slab_Å": {"W1–W(s)": [2.61, 2.69, 2.83, 3.04], "Cl2–W(s)": [2.59], "Cl3–W(s)": [2.57, 2.6], "Cl4–W(s)": [2.56], "O5–W(s)": [2.0]}, "own_bonds_Å": {"W1–Cl2": 2.45, "W1–Cl3": 2.77, "W1–Cl4": 2.41, "W1–O5": 1.87}, "bader_charge_e": -1.57, "bader_charges_e": {"W1": 1.13, "Cl2": -0.59, "Cl3": -0.58, "Cl4": -0.53, "O5": -1.0}, "work_function_eV": {"clean": 5.02, "with_it": 4.81}, "d_band_centre_of_the_bonded_atoms_when_clean_eV": 0.0, "largest_move_of_a_slab_atom_Å": 0.18, "wavenumbers_cm-1": "21i 68 74 86 114 134 141 156 169 216 262 276 288 398 657", "structure_Å": "W1 0.00 0.00 2.05; Cl2 -2.03 1.20 2.71; Cl3 -1.02 -2.58 2.10; Cl4 1.15 2.05 2.56; O5 1.54 -1.05 2.16; W(s) 0.92 1.57 0.06; W(s) 1.83 -1.09 0.18; W(s) -1.87 1.46 0.14; W(s) -1.03 -1.14 -0.06; W(s) 0.00 -3.72 0.03"}}, "notes": ["Past the top further bonds part, to give WOCl* + 2 Cl*, so the path doesn't end at the equation's products, and any backward rate follows only from detailed balance."], "run_times": ["a search for a fragment's poses with the learned potential PET-MAD (69 atoms): 481 s on 16 vCPUs (Intel Xeon).", "a search for a step's saddles with the learned potential PET-MAD (69 atoms): 454 s on 16 vCPUs (AMD EPYC).", "rev-vdW-DF2 search for a saddle and its ends in our DFT code, with the learned potential PET-MAD choosing the steps, 2 runs (69 atoms): 514 to 4,149 s each on 16 vCPUs (AMD EPYC, Intel Xeon).", "rev-vdW-DF2 relaxation of a slab in our DFT code (64 atoms): 78 s on 16 vCPUs (Intel Xeon).", "rev-vdW-DF2 single point on a slab in our DFT code, with a search for lower electronic states, 3 runs (64 to 69 atoms): 35 to 575 s each on 16 vCPUs (AMD EPYC, Intel Xeon).", "r²SCAN+rVV10 single point on a slab in our DFT code, with a search for lower electronic states, 2 runs (64 to 69 atoms): 115 to 196 s each on 16 vCPUs (AMD EPYC, Intel Xeon).", "optB88-vdW single point on a slab in our DFT code, with a search for lower electronic states, 2 runs (64 to 69 atoms): 53 to 75 s each on 16 vCPUs (AMD EPYC).", "RPBE single point on a slab in our DFT code, with a search for lower electronic states, 2 runs (64 to 69 atoms): 36 to 182 s each on 16 vCPUs (AMD EPYC, Intel Xeon).", "searches for saddles and their ends with a learned potential, and not DFT (69 atoms): 18 s on one shared H100.", "rev-vdW-DF2 force constants of an adsorbate by finite differences in our DFT code (69 atoms): 753 s on 16 vCPUs (AMD EPYC)."]}